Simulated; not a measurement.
{"formula": "Na4FeCl6F", "space_group": "F-43m", "property": "electric field gradients and quadrupole couplings", "method": {"name": "r²SCAN+U+rVV10 (U = 2.5 eV on Fe)", "program": "dft", "known_error": "In our tests on 74 crystals, none a known magnet or with a U, 83 quadrupole couplings lay typically 10% from the measured ones, but small ones can be far off, and in four salts with nearly degenerate d orbitals Fe's Mössbauer splittings were mostly 1.6 to 3 times too large."}, "notes": ["The gradients are for atoms at rest. Vzz is the tensor's principal value of largest size. A coupling is the size of eQVzz/h, for the isotope's tabulated quadrupole moment Q (Stone, IAEA, INDC(NDS)-0833, 2021).", "The gradients are those of the magnetic state, whose order, uneven filling of the orbitals or slight distortion can give a site a gradient or an asymmetry that the structure's symmetry forbids. Where it makes a site's atoms differ, the largest is given. An NQR line leaves out the hyperfine field of that order, which would split it.", "The remaining notes are on the crystal's structure and ground state.", "In our tests on five chlorides and bromides, the gap in r²SCAN with a U was up to 1.5 eV too narrow. We have tested no fluoride, whose gap may be several eV too narrow.", "r²SCAN+U+rVV10 can choose the wrong magnetic order, or give one to a crystal that really has none."], "structure": {"cell": {"a": 11}, "sites": [["Na", "16e", 0.3619, 0.3619, 0.3619], ["Fe", "4a", 0, 0, 0], ["Cl", "24f", 0.2189, 0, 0], ["F", "4c", 0.25, 0.25, 0.25]], "relaxed_in": "r²SCAN+U+rVV10 (U = 2.5 eV on Fe)", "starting_structure": "a calculated one, made by putting other elements into a structure from the Materials Project or the Crystallography Open Database and relaxing it with the learned potential PET-OMat"}, "values": {"sites": {"Na": {"Vzz_1e21_V_per_m2": -0.62, "asymmetry": 0.0, "isotope": "23Na", "quadrupole_coupling_size_MHz": 1.57, "highest_NQR_line_MHz": 0.785}, "Fe": {"Vzz_1e21_V_per_m2": -0.007, "asymmetry": 0.0}, "Cl": {"Vzz_1e21_V_per_m2": 11.8, "asymmetry": 0.36, "Vzz_axis": "along ⟨100⟩ (towards a neighbouring Fe)", "isotope": "35Cl", "quadrupole_coupling_size_MHz": 23.4, "highest_NQR_line_MHz": 11.9}, "F": {"Vzz_1e21_V_per_m2": 0.0}}}, "ground_state": {"method": "r²SCAN+U+rVV10", "program": "dft", "energy_above_hull_meV_per_atom": 155, "magnetic_order": "antiferromagnetic"}, "notes_on_the_results": {"notes": ["By Löwdin's projections, Cl's p orbital along the axis of Vzz holds 1.78 electrons, and the two across it 1.95 each on average. These counts move charge from anions to cations, so they compare only between sites with like neighbours, and to about 0.03 electron. In our tests an imbalance of under 0.2 electron followed the gradient poorly."]}, "run_times": {"this_property": ["r²SCAN+U+rVV10 single point with electric field gradients (24 atoms, 64 k-points, spin-polarised): 43 s on 16 vCPUs (Intel Xeon).", "r²SCAN+U+rVV10 single point (24 atoms, 64 k-points, spin-polarised): 62 s on 16 vCPUs (Intel Xeon).", "Together these used 28 vCPU-minutes."]}}